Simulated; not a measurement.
{"formula": "C4H3Cl2NS", "space_group": "P2_1/c", "property": "spin–orbit splittings at the band edges", "method": {"name": "r²SCAN with spin–orbit coupling", "program": "dft", "known_error": "In our tests on 11 semiconductors with no atom heavier than tellurium, r²SCAN's split-off energies were typically 5% under the measured ones (in Carrier and Wei, arXiv:cond-mat/0403409), while its gaps are usually too narrow, and its spin splittings have had only one test against measurement (Sakano et al., arXiv:1205.3005)."}, "notes": ["The bands, and so the gap, were made self-consistent with spin–orbit coupling, with no atom moved.", "The crystal has an inversion, which with time reversal keeps every level twofold, so no band's spins are split.", "Coordinates of k are in the reciprocal axes of the conventional cell.", "The remaining notes are on the crystal's structure and ground state.", "In a crystal of molecules, the gap in r²SCAN+rVV10 was typically 35 to 45% narrower than by G₀W₀ in our tests."], "values": {"r²SCAN_gap_without_the_coupling_eV": 3.33, "r²SCAN_gap_with_the_coupling_eV": 3.33, "valence_top_at": "zone-boundary point k = (0.5, 0, 0)", "conduction_bottom_at": "zone-boundary point k = (0.5, 0, 0)", "valence_spin_splitting_meV": 0, "valence_spin_splitting_coefficient_α_eV_Å": 0, "conduction_spin_splitting_meV": 0, "conduction_spin_splitting_coefficient_α_eV_Å": 0}, "structure": {"cell": {"a": 4.104, "b": 16.857, "c": 8.937, "beta": 94}, "sites": [["C", "4e", -0.0212, 0.1336, 0.0192], ["C", "4e", 0.1897, 0.1481, 0.1565], ["C", "4e", 0.2965, 0.2194, 0.2143], ["C", "4e", 0.4856, 0.644, 0.1079], ["H", "4e", 0.106, 0.689, 0.5328], ["H", "4e", 0.229, 0.596, 0.4619], ["H", "4e", 0.2416, 0.2239, 0.6621], ["N", "4e", 0.5209, 0.717, 0.1517], ["S", "4e", 0.3276, 0.073, 0.2769], ["Cl", "4e", 0.1906, 0.0797, 0.8769], ["Cl", "4e", 0.2715, 0.6171, 0.9448]], "relaxed_in": "r²SCAN+rVV10", "starting_structure": "a measured one from the Crystallography Open Database"}, "ground_state": {"method": "r²SCAN+rVV10", "program": "dft", "energy_above_hull_meV_per_atom": 292, "magnetic_order": "none"}, "notes_on_the_results": {"notes": ["Without the coupling, neither edge is a threefold level that lies clear of the other bands, so no split-off energy is given.", "The remaining notes are on the crystal's structure and ground state.", "Its volume ends 7% smaller than in the measured structure from which it began. The calculation leaves out thermal and zero-point expansion."]}, "run_times": {"this_property": ["r²SCAN single point (44 atoms, 16 k-points): 23 s on 4 vCPUs (Intel Xeon).", "r²SCAN single point (44 atoms, 72 k-points): 20 s on 16 vCPUs (Intel Xeon).", "r²SCAN single point with band energies, 2 runs (44 atoms, 16 k-points): 8 s (bands at 5 k-points) and 23 s (bands at 55 k-points) on 16 vCPUs (Intel Xeon).", "r²SCAN+SOC single point with band energies (44 atoms, 16 k-points, with a search for the band edges over many further k-points): 27 s on 16 vCPUs (AMD EPYC).", "Together these used 22 vCPU-minutes."]}}